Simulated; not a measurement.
{"formula": "NaSmGeO4", "space_group": "Pnma", "property": "elastic stiffness", "method": {"name": "r²SCAN, from the stresses under strains of about 1% with the atoms relaxed, at 0 K", "program": "our DFT code", "known_error": "In our tests of r²SCAN on semiconductors and insulators without moments, the bulk modulus was typically 6% from the measured one (167 crystals), and the shear modulus 4%, mostly too high (57)."}, "notes": ["The constants are the independent ones, in Voigt's notation, with x along a and y in the plane of a and b.", "The first three moduli are a polycrystal's, as Hill's means of Reuss's and Voigt's bounds, and they give the sound speeds and the Debye temperature. The hydrostatic bulk modulus is a single crystal's, in the limit of zero pressure. The minimum conductivity is Cahill's estimate of what vibrations alone would carry in the same solid fully disordered, at high temperature, and isn't the crystal's.", "An elastically stable crystal can still have unstable vibrations.", "With 4f held in the core, any softening from those electrons' order or their response to a strain is left out. In our tests on 19 such crystals of trivalent lanthanides, eight of them elements, the bulk modulus was typically 4% from the measured one.", "The remaining notes are on the crystal's structure and ground state.", "Sm is calculated as trivalent, with its 4f electrons held in the core, so their moment and levels are left out. Its PAW file is pslibrary's, regenerated with an added f projector that was set by agreement with VASP.", "Sm's empty 4f level may really lie below the conduction band, and narrow the gap.", "The gap in r²SCAN is usually too narrow, unless a real 4f level lies inside it."], "structure": {"cell": {"a": 11.617, "b": 6.585, "c": 5.307}, "sites": [["Na", "4a", 0, 0, 0], ["Sm", "4c", 0.2214, 0.25, 0.5008], ["Ge", "4c", 0.4053, 0.25, 0.0615], ["O", "4c", 0.0444, 0.25, 0.3147], ["O", "4c", 0.393, 0.25, 0.7366], ["O", "8d", 0.1699, 0.5456, 0.7102]], "relaxed_in": "r²SCAN", "starting_structure": "a calculated one from the Materials Project"}, "values": {"bulk_modulus_GPa": 89.7, "shear_modulus_GPa": 42.2, "young_modulus_GPa": 109, "poisson_ratio": 0.3, "elastically_stable": true, "elastic_constants_GPa": {"C11": 147, "C12": 63.9, "C13": 62.0, "C22": 147, "C23": 58.8, "C33": 144, "C44": 38.8, "C55": 45.1, "C66": 42.7}, "density_g_per_cm3": 5.07, "hydrostatic_bulk_modulus_GPa": 89.7, "bulk_modulus_bounds_GPa": [89.7, 89.7], "shear_modulus_bounds_GPa": [42.1, 42.2], "universal_anisotropy_index": 0.01, "bulk_over_shear_modulus": 2.13, "young_moduli_along_x_y_z_GPa": [108, 111, 109], "linear_compressibilities_along_x_y_z_per_TPa": [3.56, 3.69, 3.9], "longitudinal_sound_speed_km_per_s": 5.36, "transverse_sound_speed_km_per_s": 2.88, "mean_sound_speed_km_per_s": 3.22, "debye_temperature_K": 393, "minimum_lattice_thermal_conductivity_W_per_m_K": 1.0}, "measured": ["Measured on NaSmGeO4 (Pna21): density 5.13 g/cm³ (single crystal, X-ray density, X-ray diffraction)."], "ground_state": {"method": "r²SCAN", "program": "our DFT code", "energy_above_hull_meV_per_atom": 0, "magnetic_order_without_4f_moments": "none"}, "run_times": {"this_property": ["Our DFT code, r²SCAN relaxation in a fixed cell for the elastic constants, 3 runs (28 atoms, 48 k-points): from 10 s (3 steps) to 30 s (5 steps) on 16 vCPUs (AMD EPYC), summing to 64 s.", "Our DFT code, r²SCAN relaxation in a fixed cell for the elastic constants, 3 runs (28 atoms, 48 k-points, 5 steps): 42 to 53 s each on 4 vCPUs, summing to 2.4 min.", "Our DFT code, r²SCAN relaxation in a fixed cell for the elastic constants (28 atoms, 48 k-points, 5 steps): 4 s on one H100 GPU.", "Together these used 26 vCPU-minutes and 4 s of an H100."]}}